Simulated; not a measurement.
{"formula": "Mn2VSn", "space_group": "Fm-3m", "property": "Mössbauer parameters", "of": {"nucleus": "119Sn"}, "method": {"name": "r²SCAN", "program": "dft", "known_error": "In our tests its isomer shifts missed 27 measured ones by 0.12 mm/s on average, and its splittings were typically a quarter off, and too large for tin(II)."}, "notes": ["The parameters are for atoms at rest. Velocities are for the γ ray of 23.87 keV.", "The hyperfine field rests on the calculated magnetic order, leaves out its orbital and dipolar parts, and isn't given as a value. At Sb in Pd₂MnSb it was 15% too large (Phys. Rev. C 13, OSTI 7362589).", "The isomer shift is against CaSnO₃ or SnO₂, from the density at the nucleus by a straight line that is fitted to the measured shifts of 27 sites. How well it ranks similar crystals hasn't been tested.", "The values leave out spin–orbit coupling.", "The remaining notes are on the crystal's structure and ground state.", "r²SCAN can give a metal moments that are too large, or that the real one lacks, and can choose the wrong order.", "r²SCAN's large moments on Mn made several metals' volumes over 5% too large in our tests."], "values": {"sites": {"Sn": {"isomer_shift_mm_per_s": 1.32, "quadrupole_splitting_mm_per_s": 0, "contact_hyperfine_field_T": null}}}, "structure": {"cell": {"a": 6.35}, "sites": [["Mn", "8c", 0.25, 0.25, 0.25], ["V", "4a", 0, 0, 0], ["Sn", "4b", 0.5, 0.5, 0.5]], "relaxed_in": "r²SCAN", "starting_structure": "a calculated one from the Materials Project"}, "ground_state": {"method": "r²SCAN", "program": "dft", "energy_above_hull_meV_per_atom": 0, "magnetic_order": "ferrimagnetic"}, "notes_on_the_results": {"notes": ["At Sn the calculation gives a contact hyperfine field of +12.8 T, counted as positive along the crystal's net spin moment.", "By Löwdin's projections, Sn's valence shell holds 1.43 s and 3.63 p electrons. These counts move charge from anions to cations, so they compare only between sites with like neighbours, and to about 0.03 electron. In a few test crystals an s electron was worth about +3.6 mm/s of shift, and a p electron −0.4."]}, "run_times": {"this_property": ["r²SCAN single point with electric field gradients (4 atoms, 25×25×25 k-mesh, spin-polarised): 23 s on 16 vCPUs (AMD EPYC).", "r²SCAN single point with electric field gradients (4 atoms, 18×18×18 k-mesh, spin-polarised): 92 s on 4 vCPUs (Intel Xeon).", "r²SCAN single point (4 atoms, 15×15×15 k-mesh, spin-polarised): 67 s on 4 vCPUs (Intel Xeon).", "Together these used 17 vCPU-minutes."]}}